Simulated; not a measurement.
{"formula": "C10H12CuN8S2", "space_group": "P2_1/c", "property": "refractive index and optical absorption", "method": {"name": "r²SCAN+rVV10 by independent particles, moved to HSE06's gap, without excitons, local fields, phonons or spin–orbit coupling", "program": "dft", "known_error": "We have no test on magnets, and in our tests on 54 other crystals with direct gaps over 1.2 eV, it missed the refractive index measured below the gap by 3% on average."}, "notes": ["The onsets share the error of HSE06's gap. In our tests on 44 magnetic insulators of 3d metals, HSE06 missed the measured gap, mostly an edge of absorption, by 0.7 eV on average, and was usually too wide.", "Coordinates of k are in the reciprocal axes of the conventional cell.", "The remaining notes are on the crystal's structure and ground state.", "Without a U, the gap in r²SCAN+rVV10 of a compound with moments on an open d shell can be several times too narrow.", "r²SCAN+rVV10 can choose the wrong magnetic order, or give one to a crystal that really has none."], "caution": "Some of these results are doubtful; see the notes after them.", "values": {"refractive_index_at_long_wavelengths": 1.76, "electronic_permittivity": 3.1, "refractive_index_at_589_nm": 1.8, "refractive_index_at_589_nm_by_polarisation": {"at 51° from c": 1.65, "along b": 1.74, "at 33° from a": 2.0}, "birefringence_at_long_wavelengths": 0.306, "birefringence_at_589_nm": 0.351, "abbe_number": 22, "onset_of_direct_absorption_at_1_per_μm_eV": 3.24, "onset_above_band_gap_eV": 0.03, "onset_of_direct_absorption_at_10_per_μm_eV": 3.49, "direct_absorption_at_589_nm_per_μm": 0, "efficiency_of_an_ideal_solar_cell_0.5_μm_thick_by_direct_absorption_percent": 2.1}, "structure": {"cell": {"a": 9.617, "b": 8.47, "c": 9.047, "beta": 108.9}, "sites": [["Cu", "2a", 0, 0, 0], ["C", "4e", 0.0614, 0.1253, 0.7157], ["C", "4e", 0.2327, 0.7462, 0.5978], ["C", "4e", 0.3057, 0.557, 0.4876], ["C", "4e", 0.4485, 0.0339, 0.424], ["C", "4e", 0.4698, 0.6003, 0.18], ["N", "4e", -0.0054, 0.0737, 0.7934], ["N", "4e", 0.1884, 0.6096, 0.525], ["N", "4e", 0.3708, 0.7278, 0.1033], ["N", "4e", 0.4197, 0.6526, 0.5339], ["H", "4e", 0.1681, 0.6756, 0.1437], ["H", "4e", 0.3082, 0.0526, 0.9278], ["H", "4e", 0.3739, 0.5574, 0.857], ["H", "4e", 0.3784, 0.1255, 0.4476], ["H", "4e", 0.4017, 0.5107, 0.2096], ["H", "4e", 0.4537, 0.1478, 0.2121], ["S", "4e", 0.1518, 0.1928, 0.6066]], "relaxed_in": "r²SCAN+rVV10", "starting_structure": "a measured one from the Crystallography Open Database"}, "ground_state": {"method": "r²SCAN+rVV10", "program": "dft", "energy_above_hull_meV_per_atom": 225, "magnetic_order": "ferromagnetic", "kind_of_order_is_decided_in_this_method": false}, "notes_on_the_results": {"notes": ["Every transition is moved up by 1.77 eV, which makes the least direct gap 3.24 eV, as in HSE06. The band gap in HSE06 is 3.21 eV, and without a phonon or the flip of a spin nothing is absorbed between the two.", "The transition across r²SCAN+rVV10's least direct gap, at the zone-boundary point k = (0.5, 0.5, −0.5), is forbidden or nearly so: its Kane energy 2|p|²/m is under 0.01 eV. The first transition at that point whose mean Kane energy is 1 eV or more lies 2.82 eV higher.", "Some polarisation reaches 1 per μm at 3.24 eV, but from 4.16 to 4.88 eV none does, and only at 5.70 eV do they all. The first polarisation lies at 20° from c and the last at 47° from c, 66° apart. In between, the strongest absorption falls back to 0.00 per μm, at 4.30 eV.", "Up to 10 eV, the mean ε₂, smoothed by 0.1 eV, has 5 peaks, of which the lowest in energy and the most prominent are 0.81 at 3.6 eV, 1.2 at 5.9 eV, 5.3 at 7.4 eV and 4.1 at 8.3 eV.", "The shift exceeds the gap that it corrects, so the strength of the absorption near the edge is uncertain. Where that absorption is strong, the index is uncertain too, even at long wavelengths. In a magnet one shift for all transitions is crude, and those within an ion's own shell, which colour many such crystals, are missing. Local fields would lower the index and the absorption most for light polarised perpendicular to its chains.", "A weaker band lies below the main absorption, and the onset at 1 per μm may be either's.", "The remaining notes are on the crystal's structure and ground state.", "Its volume ends 6% smaller than in the measured structure from which it began. The calculation leaves out thermal and zero-point expansion.", "The magnetic order is undecided, since the lowest states are too close to rank with confidence."]}, "run_times": {"this_property": ["HSE06 single point with band energies (66 atoms, 12 k-points, bands at 7 k-points, spin-polarised): 68 s on 32 vCPUs (AMD EPYC).", "r²SCAN+rVV10 single point with independent-particle optics (66 atoms, 64 k-points, 289 bands, k·p interpolation between the k-points, spin-polarised): 2.9 min on 16 vCPUs (AMD EPYC).", "r²SCAN+rVV10 single point with independent-particle optics (66 atoms, 64 k-points, 1 k-point for the optics, 80 empty bands, spin-polarised): 2.7 min on 16 vCPUs (AMD EPYC).", "Together these used 2.1 vCPU-hours."]}}